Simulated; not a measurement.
{"formula": "TaNbInC", "space_group": "P-6m2", "property": "surface energy and work function", "of": {"face": "(1 0 -1 0)", "terminations": ["In (out of Ta2In), with 2 Nb (out of Nb2In) at 0.91 Å and 2 C at 1.83 Å beneath it as cut", "In (out of Nb2In), with 2 Ta (out of Ta2In) at 0.91 Å and 2 C at 1.83 Å beneath it as cut"]}, "method": {"name": "r²SCAN on a slab", "program": "dft", "known_error": "In our r²SCAN tests, work functions were 0.2 eV too low on average and up to 0.7 (37 faces of 16 crystals), and five elements' mean surface energies within 21% of measurement; compounds' are untested."}, "notes": ["The surface stress is rough: in our test on one face of a metal, it went from 0.8 to 1.9 N/m with the mesh and the thickness.", "The cut isn't flat, but goes round some atoms.", "The cut breaks 8.7 In–In (3.17 Å), 8.7 Nb–Nb (3.17 Å), 8.7 Ta–Nb (3.01 Å), 8.7 Ta–Ta (3.17 Å), 4.4 Nb–C (2.20 Å), 4.4 Nb–In (3.04 Å), 4.4 Ta–C (2.18 Å) and 4.4 Ta–In (3.02 Å) bonds per nm², for the two new faces together.", "The slab's two sides differ, so its energy and stress are their means, and any pair of numbers is in the order of the terminations.", "The slab is bare and stoichiometric. A learned potential (PET-OMat) chose its cut and starting positions, from which r²SCAN relaxed it, with its middle held. A reconstruction may have been missed, and no other thickness was tried.", "The values leave out spin–orbit coupling."], "values": {"mean_surface_energy_J_per_m2": 1.88, "work_function_eV": [3.98, 3.92], "mean_tensile_surface_stress_averaged_over_directions_N_per_m": 2.1, "outer_atoms_move_out_from_slab_middle_A": [{"In": -0.01}, {"In": 0.01}]}, "structure": {"cell": {"a": 3.165, "c": 14.447}, "sites": [["Ta", "2g", 0, 0, 0.3336], ["Nb", "2h", "1/3", "2/3", 0.1677], ["In", "1a", 0, 0, 0], ["In", "1d", "1/3", "2/3", 0.5], ["C", "2i", "2/3", "1/3", 0.2519]], "relaxed_in": "r²SCAN", "starting_structure": "a calculated one from the Open Quantum Materials Database", "slab": {"atoms": 32, "thickness_A": 11.0, "surface_cell": {"a": 3.17, "b": 14.45, "gamma": 90.0}}}, "ground_state": {"method": "r²SCAN", "program": "dft", "energy_above_hull_meV_per_atom": 27, "magnetic_order": "none"}, "run_times": {"this_property": ["The learned potential PET-OMat, first guess at the structure, which DFT may not use (8 atoms): 7 s on 4 vCPUs (AMD EPYC).", "The learned potential PET-OMat, screening and relaxations of candidate slabs, 3 runs (at most 112 atoms): from 53 s (1 face) to 2.8 min (13 faces) on 16 vCPUs, summing to 5.0 min.", "r²SCAN relaxation in a fixed cell (8 atoms, 144 k-points, cell with vacuum, 4 steps): 14 s on 4 vCPUs (Intel Xeon).", "r²SCAN relaxation in a fixed cell, 3 runs (32 atoms, 36 k-points, cell with vacuum): from 80 s (5 steps) to 3.1 min (7 steps) on 16 vCPUs (Intel Xeon), summing to 6.5 min.", "r²SCAN single point, 4 runs (8 atoms): from 33 s (324 k-points, cell with vacuum) to 4.8 min (1,800 k-points) on 4 vCPUs (Intel Xeon), summing to 9.1 min.", "r²SCAN single point, 3 runs (32 atoms, 72 k-points, cell with vacuum): 66 s to 3.7 min each on 16 vCPUs (Intel Xeon), summing to 7.7 min.", "Together these used 5.7 vCPU-hours.", "These runs were for 4 cuts of its faces together."]}}